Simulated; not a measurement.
{"formula": "Ru2Ge3", "space_group": "P-4c2", "property": "the gap, split-off energies, and Rashba and valley splittings of an insulator", "method": {"name": "a study of the band edges with spin–orbit coupling, starting from the crystal as relaxed in r²SCAN", "program": "dft", "settings": {"functional": "r2SCAN"}, "run_in": "r²SCAN with spin–orbit coupling", "as_run": ["The DFT code calculated the crystal again in r²SCAN with spin–orbit coupling, self-consistently and with no atom moved."], "in_general": "The DFT code finds the band edges self-consistently with spin–orbit coupling, on the ground state's structure. A Rashba or other linear coefficient is half the slope at which the spins' branches part, from where time reversal joins them. In r²SCAN, split-off energies lie typically 5% under the measurements in Carrier and Wei (arXiv:cond-mat/0403409). One giant Rashba splitting matches Sakano's photoemission (arXiv:1205.3005). The gaps are too narrow. The DFT code gives the levels and spins. Our own scripts take their differences and slopes, and take the crystal field out of a split-off energy by Hopfield's model."}, "notes": ["The DFT code calculated the crystal again in r²SCAN with spin–orbit coupling, self-consistently and with no atom moved."], "structure": {"cell": {"a": 5.736, "c": 9.278}, "sites": [["Ru", "2a", 0, 0, 0.25], ["Ru", "2d", 0.5, 0.5, 0], ["Ru", "4i", 0, 0.5, 0.1233], ["Ge", "4e", 0.3265, 0.3265, 0.25], ["Ge", "8j", 0.1517, 0.2823, 0.9143]], "relaxed_in": "r²SCAN", "starting_structure": "a calculated one from the Materials Project"}, "values": {"band_gap_with_spin–orbit_coupling_in_r²SCAN_in_eV": 0.46, "split-off_energy_of_the_valence_edge_in_r²SCAN_in_eV": null, "spin_splitting_at_the_valence_edge_in_r²SCAN_in_meV": 0, "linear_coefficient_of_the_valence_edge's_spin_splitting_in_r²SCAN_in_eV_Å": 0.02, "share_of_Rashba's_pattern_in_the_valence_edge's_spins_in_r²SCAN_in_%": 0, "share_of_the_valence_edge's_spins_on_one_axis_in_r²SCAN_in_%": null, "overall_share_of_the_valence_edge's_spins_on_one_axis_in_r²SCAN_in_%": null, "split-off_energy_of_the_conduction_edge_in_r²SCAN_in_eV": null, "spin_splitting_at_the_conduction_edge_in_r²SCAN_in_meV": 0, "linear_coefficient_of_the_conduction_edge's_spin_splitting_in_r²SCAN_in_eV_Å": null, "share_of_Rashba's_pattern_in_the_conduction_edge's_spins_in_r²SCAN_in_%": null, "share_of_the_conduction_edge's_spins_on_one_axis_in_r²SCAN_in_%": null, "overall_share_of_the_conduction_edge's_spins_on_one_axis_in_r²SCAN_in_%": null, "valley_splitting_of_the_valence_edge_in_r²SCAN_in_meV": 0}, "notes_on_the_results": {"notes": ["Band gap with the coupling: 0.46 eV, indirect, from Γ to a point near k = (0, 0, 0.17), against 0.46 eV without it. At the valence edge's k-point the direct gap is only 3.1 meV wider. Here k is in the reciprocal axes of the conventional cell.", "Without the coupling, the conduction edge at Γ has three levels within 137 meV. With it, the second pair of levels there lies 125 meV higher than the first, and the third 144 meV higher. The closest fit to one threefold level has a split-off energy of 22 meV. That doesn't count as a value, since unrelated levels can fit so small an energy by chance.", "Without the coupling, the valence edge isn't a threefold level that lies clear of the other bands, so it gets no split-off energy.", "Spins at the valence edge: the band's two branches lie within 1 meV of each other. Near Γ they have no splitting that is linear in k, or one with a coefficient under 0.05 eV Å. The fit gives about 0.018, which is too small for this tool to resolve.", "Spins at the conduction edge: the band's two branches lie within 1 meV of each other. The edge lies 0.113 Å⁻¹ from Γ, where time reversal makes them meet, and 3.1 meV lower than the band there. That is more than the splitting, so the edge has been moved by something else, and no linear coefficient describes it."]}, "run_times": {"this_calculation": ["r²SCAN+SOC single point with band energies (20 atoms, 75 k-points, with a search for the band edges over many further k-points): 1.8 min on 16 vCPUs (AMD EPYC)."]}}